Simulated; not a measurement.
{"formula": "CsAmNb2O7", "space_group": "Pmc2_1", "property": "relaxed structure and formation energy", "method": {"name": "r²SCAN", "program": "dft", "known_error": "On compounds of Pa to Cm in our tests, with or without rVV10, it missed over 50 measured formation enthalpies by 0.07 to 0.08 eV per atom and 147 volumes by 2.2% on average."}, "notes": ["DFT took every step of the relaxation. No distortion of lower symmetry was looked for, except any that an order of spins or orbitals brings, so the crystal may be unstable against one.", "The values with spin–orbit coupling rest on a further run, with no atom moved and the spins started along c. All the others leave it out. With Pa to Cm we haven't tested the coupling's effect on the formation energy against measurement, and it can differ much between functionals and between programs.", "The hull is built from a list of measured and predicted phases of these elements, in the same method. Most of those were relaxed by a learned potential and then loosely by DFT, which in a few left the potential's cell as it was.", "In our tests the cohesive energies of 22 transition metals missed by 0.4 eV per atom on average, and a compound carries its elements' errors in proportion.", "In our tests the cohesive energies of Th to Cm missed by up to 1 eV per atom.", "The density takes Am's mass number as 243.", "A label such as O1 counts that element's sites, in the structure's order.", "The formation energy is relative to bcc Cs, distorted double hcp Am (antiferromagnetic in r²SCAN, unlike the real metal), bcc Nb and O₂ molecules.", "Our list of phases has no other structure of this formula, so none was compared.", "Nearly all the compounds of Am from which the hull is built are copies of like elements' compounds, so a missing competing phase is likelier than usual.", "A partly filled 5f shell has several states in r²SCAN, and a calculation can end in one that is up to 0.1 eV per atom above the lowest, with another gap and another ranking of the magnetic orders. In our tests against measurement, r²SCAN bound trivalent americium too weakly, by about 0.8 eV for each Am atom, and tetravalent by 0.4. So it can make americium divalent where it really isn't.", "The moments on americium are the spins alone, without the orbital moment. In trivalent americium, the usual kind, the orbital moment cancels the spin, so americium may really have no moment.", "Americium has no stable isotope, so this crystal is radioactive.", "r²SCAN can choose the wrong magnetic order, or give one to a crystal that really has none."], "caution": "Some of these results are doubtful; see the notes after them.", "structure": {"cell": {"a": 11.345, "b": 5.426, "c": 5.457}, "sites": [["Cs", "2a", 0, 0.2391, 0], ["Am", "2b", 0.5, 0.2451, 0.0222], ["Nb", "4c", 0.2985, 0.2495, 0.4881], ["O", "2b", 0.5, 0.1778, 0.4602], ["O", "4c", 0.1445, 0.2936, 0.4963], ["O", "4c", 0.312, 0.058, 0.1698], ["O", "4c", 0.3536, 0.4614, 0.7645]], "relaxed_in": "r²SCAN", "before_relaxation": {"source": "a guess, made by putting other elements into another crystal's structure, with its cell estimated from like compounds, by learned potentials and a fit to DFT's volumes", "space_group": "Pmc2_1", "cell": {"a": 11.288, "b": 5.432, "c": 5.475}, "sites": [["Cs", "2a", 0, 0.2393, 0], ["Am", "2b", 0.5, 0.2496, 0.0332], ["Nb", "4c", 0.2997, 0.2489, 0.4929], ["O", "2b", 0.5, 0.1708, 0.4581], ["O", "4c", 0.145, 0.3016, 0.4989], ["O", "4c", 0.3095, 0.0537, 0.1777], ["O", "4c", 0.3581, 0.4661, 0.762]]}}, "values": {"formation_energy_eV_per_atom": -2.963, "energy_above_hull_meV_per_atom": 15, "cohesive_energy_eV_per_atom": 6.21, "band_gap_eV": 0.55, "gap_is_direct": false, "least_direct_gap_eV": 0.73, "density_g_per_cm3": 6.66, "volume_Å3_per_atom": 15.27, "magnetic_order": "ferromagnetic", "kind_of_order_is_decided_in_this_method": false, "net_moment_μB_per_formula_unit": 6.0, "formation_energy_with_spin_orbit_eV_per_atom": -2.976, "band_gap_with_spin_orbit_eV": 0.47, "dimensions_of_bonding": 3, "is_polar": true, "nearest_neighbours_Å": {"Nb–O": 1.76, "Am–O": 2.32, "Cs–O": 3.02}, "neighbours": {"Cs": "10 O (8 at 3.02 to 3.32 and 2 at 3.79 Å) and 2 Cs at 3.77 Å [4 more O at 4.29 to 4.38 Å]", "Am": "10 O (8 at 2.32 to 2.65 and 2 at 3.09 to 3.15 Å) [2 more O at 3.31 Å]", "Nb": "6 O at 1.76 to 2.32 Å [NbO₆ octahedron, uneven bonds, angles 78 to 102°]", "O1": "4 Am (2 at 2.32 to 2.42 and 2 at 3.09 to 3.15 Å) and 2 Nb at 2.32 Å", "O2": "1 Nb at 1.76 Å and 4 Cs at 3.02 to 3.32 Å", "O3": "2 Nb at 1.95 and 2.03 Å (150° apart), 1 Am at 2.50 Å and 1 Cs at 3.79 Å", "O4": "2 Nb at 2.00 and 2.08 Å (141° apart) and 2 Am at 2.47 and 2.65 Å"}, "shortest_distances_of_other_pairs_Å": {"Am–Nb": 3.42, "Am–Am": 3.81, "Nb–Nb": 3.84}, "lowest_mixture_of_other_formulas": [{"formula": "AmNbO4", "space_group": "C2/c", "share_of_atoms": 0.545, "formation_energy_eV_per_atom": -3.183, "structure_is_by_analogy": true}, {"formula": "CsNbO3", "space_group": "P2_1/c", "share_of_atoms": 0.455, "formation_energy_eV_per_atom": -2.732, "structure_is_from": "the Materials Project"}], "energy_above_that_mixture_meV_per_atom": 15}, "notes_on_the_results": {"notes": ["Through its 10 O, Am shares faces with 2 Am and 4 Nb, edges with 2 Am and 4 Nb, and corners with 4 Am. Through its 6 O, Nb shares faces with 2 Am, edges with 2 Am, and corners with 5 Nb (Nb–O–Nb 141 to 159°). That count leaves out Cs.", "The relaxed crystal is itself among the listed phases, one built by analogy with a form of CsNdNb₂O₇.", "The magnetic order is undecided, since the lowest states are too close to rank with confidence.", "The band gap is indirect, from the zone-boundary point k = (0.5, 0, 0) to the zone-boundary point k = (0, 0.5, 0.5). Both edges of the gap belong to the majority spin. The least direct gap within one spin lies at a point near k = (0.04, 0.17, 0.1). r²SCAN puts the filled 5f levels of americium too high and the empty ones too low, so the real gap may be much wider than r²SCAN's, as it was by 1.5 to 2 eV in our tests of three dioxides. Here k is in the reciprocal axes of the conventional cell.", "Spin–orbit coupling changes the gap by at most a third, and on average narrows the direct gaps by under a third of the least one, so the bands are taken not to be inverted by it."]}, "run_times": {"relaxation_and_ground_state": ["r²SCAN single point (22 atoms, 36 k-points, spin-polarised): 2.5 min on 4 vCPUs (Intel Xeon).", "r²SCAN single point, 15 runs (spin-polarised): from 37 s (22 atoms, 64 k-points, light settings) to 3.2 min (44 atoms, 32 k-points, light settings) on 16 vCPUs, summing to 21 min.", "r²SCAN relaxation (22 atoms, 64 k-points, spin-polarised, 11 steps): 4.7 min on 16 vCPUs (Intel Xeon).", "r²SCAN single point with band energies, 3 runs (22 atoms, spin-polarised): from 84 s (48 k-points, bands at 18 k-points) to 2.8 min (128 k-points, bands at 33 k-points) on 16 vCPUs (Intel Xeon), summing to 6.9 min.", "r²SCAN+SOC single point with band energies, 2 runs (22 atoms, 48 k-points): 6.6 min (bands at 18 k-points) and 30 min (with a search for the band edges over many further k-points) on 16 vCPUs (Intel Xeon).", "Together these used 18 vCPU-hours."]}}